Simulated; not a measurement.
{"material": "amorphous SiO₂/largely crystalline HfO₂ with an oxide layer of 50% Pb and 50% Ti", "family": "dipole layers between amorphous silica and largely crystalline hafnia", "design": {"dopant": "Ti", "codopant": "Pb", "share": 50}, "added_cations_1e14_per_cm2": {"Pb": 3.63, "Ti": 3.63}, "method": "Learned potentials made this structure. NEP89 quenched the two films, and PET-MAD relaxed them, and then, with every mass set to 25 u, melted the middle of the stack at 5000 K, held it at 3200 K for 4.5 ps, cooled it to 1400 K in 9 ps and then to 100 K, and relaxed it. r²SCAN at 500 eV (PAW, Γ point, dipole correction) then relaxed it for up to 12 steps, towards 0.12 eV/Å. Atoms tagged 0 stayed where the potentials put them, and those tagged 2 moved as one body. The undoped stacks' and crystalline oxides' values were calculated beforehand in the DFT code, with the same PAW files. A threshold shift is the vacuum step of a blank, which is the same stack with a layer of HfO₂, less this stack's.", "check_against_measurements": "This method missed its check: for six elements, differences between mean shifts were 0.32 V off, where 0.25 was allowed and predicting no change gives 0.44. That supports a large change's direction, and not its size. The other quantities are unchecked. No measured shift was compared for Pb. Measured with Ti alone, in other stacks: about +0.25 V for 1 nm of its oxide (Maeng et al., Applied Physics Letters 96, 082905, 2010).", "limits": "There is no silicon channel, gate metal or fixed charge, and the layer was put at the interface by hand. The potentials have no explicit long-range electrostatics. PET-MAD's energies favour large dipoles more than r²SCAN's do, so it probably exaggerates differences between layers. The slab's free faces can set its gap. The melt's height is fixed by an assumed volume for each oxide, which the added thickness mostly repeats.", "note": "This is one small glass. Its step scatters from glass to glass by 0.6 to 1.2 V, depending on the layer, so only the mean of many is a prediction. A state's shares are as the DFT code divides it among the atoms, and another division would give other shares.", "zero_of_the_shifts": "The blank only adds HfO₂ to HfO₂, which should shift nothing, yet its vacuum step lies 0.26 ± 0.05 V from that of the stack with no layer, for an unknown cause. So the zero of these shifts is unsure by about that much, and those from the blank were mostly more negative than the measured ones.", "threshold_shift_of_all_cells_V": {"mean": -0.456, "standard_error": 0.061, "cells": 127, "mean_from_the_stack_with_no_layer": -0.196}, "r2SCAN": {"vacuum_step_hafnia_less_silica_eV": -0.815, "slab_gap_eV": 2.339, "highest_filled_state_shares": {"O": 0.74, "Si": 0.0, "Hf": 0.03, "Ti": 0.02, "Pb": 0.21}, "lowest_empty_state_shares": {"O": 0.26, "Si": 0.01, "Hf": 0.01, "Ti": 0.44, "Pb": 0.29}, "threshold_shift_V": -0.705, "largest_force_left_eV_per_angstrom": 0.105, "dopants": {"Pb": {"effective_coordination_number": 3.78, "oxygen_bond_angstrom": 2.378, "share_of_its_oxygens_on_Si": 0.25, "share_of_its_oxygens_on_Hf": 0.69}, "Ti": {"effective_coordination_number": 4.46, "oxygen_bond_angstrom": 1.892, "share_of_its_oxygens_on_Si": 0.25, "share_of_its_oxygens_on_Hf": 0.56}}, "Si_O_Si_bridges": 44, "oxygens_on_one_Si": 8, "O_O_bonds": 0}, "structure_from_the_learned_potentials": {"cell_angstrom": [10.5, 10.5, 30.0], "elements": "O Si O Si O O O Si O O Si Si O O Si Si O Si O Si O O O O O O Si O O Si Si O Si O O O O O O O O O Si O Si Si Si Si O O O O O O O O Si Si O O O O Si Si O O Si O O O O Si O O Hf O Hf O O O O O O O Hf Hf O Hf O O O O O O O O O O O Hf O Hf O O O Hf Hf O Hf O Hf O O O O Hf O O O O O Hf Hf Hf O Hf O Hf O O O O O Hf Hf O Hf Hf Hf O Hf O Hf O Ti O Ti O Pb O O O Ti O O O Pb Pb O Ti O O O Pb", "tags": "10011010111001110001011000111001110010000001100101111000100010110011111012112111111111122212211122222221211122212221212122211111222121122221112211111111111111111111", "positions_angstrom": [[5.832, 1.598, 12.732], [8.084, 5.656, 6.919], [2.458, 1.23, 8.115], [2.383, 1.688, 11.272], [1.837, 7.225, 11.049], [4.621, 7.228, 5.824], [2.554, 2.877, 10.171], [8.967, 0.831, 7.503], [4.152, 7.29, 12.525], [5.992, 8.18, 10.82], [3.236, 3.803, 12.908], [7.81, 8.662, 7.12], [7.625, 8.585, 8.753], [8.484, 6.569, 10.995], [3.152, 6.434, 11.564], [6.692, 9.298, 9.888], [8.011, 5.58, 8.547], [2.859, 3.557, 6.086], [8.404, 7.239, 6.592], [8.305, 6.232, 12.57], [5.014, 1.647, 7.561], [9.221, 7.226, 13.449], [8.962, 1.983, 11.732], [6.356, 9.006, 6.488], [0.539, 3.223, 8.283], [4.599, 8.04, 8.287], [5.758, 2.712, 11.513], [9.36, 4.21, 10.338], [10.308, 6.403, 15.704], [5.016, 5.669, 6.238], [3.93, 6.607, 8.713], [7.382, 10.391, 10.901], [1.239, 7.389, 9.534], [4.057, 6.109, 10.252], [9.648, 1.973, 6.554], [4.716, 5.544, 7.816], [1.178, 0.848, 10.671], [10.43, 6.488, 9.271], [6.643, 5.344, 6.154], [5.637, 10.237, 9.077], [2.336, 6.854, 8.471], [2.965, 3.714, 7.697], [6.07, 1.26, 8.708], [7.004, 3.706, 11.514], [5.7, 7.761, 12.355], [10.417, 3.417, 6.765], [4.815, 8.59, 6.758], [8.613, 0.353, 11.883], [9.85, 0.458, 8.798], [9.797, 9.908, 11.254], [8.469, 0.065, 13.432], [3.559, 0.595, 11.57], [0.1, 10.308, 18.369], [3.967, 4.629, 5.491], [7.546, 1.38, 8.061], [0.984, 8.976, 9.363], [9.363, 7.517, 15.042], [3.644, 0.997, 6.973], [3.87, 9.921, 6.543], [9.304, 4.615, 6.534], [4.475, 3.595, 11.888], [1.226, 3.705, 5.782], [9.085, 5.716, 9.752], [8.604, 3.566, 11.626], [8.76, 9.914, 6.715], [3.258, 1.998, 5.726], [0.213, 10.266, 9.965], [5.758, 9.154, 13.226], [5.743, 2.151, 10.009], [6.737, 6.633, 12.885], [3.449, 10.276, 18.456], [2.073, 2.758, 8.65], [1.104, 7.615, 17.84], [3.234, 9.064, 22.687], [4.917, 3.808, 19.318], [6.527, 7.508, 18.519], [1.481, 7.95, 22.973], [1.438, 7.391, 20.794], [4.325, 4.491, 17.418], [1.618, 10.328, 20.24], [6.747, 2.608, 19.002], [8.587, 10.496, 20.215], [6.519, 10.386, 18.623], [5.09, 5.306, 20.635], [3.278, 1.024, 20.338], [3.326, 6.566, 20.414], [3.262, 2.398, 18.819], [10.232, 0.037, 24.076], [8.48, 4.134, 24.502], [4.979, 4.134, 24.509], [5.061, 7.811, 20.787], [8.483, 1.328, 24.451], [1.484, 9.388, 24.499], [3.747, 0.22, 14.462], [8.396, 7.776, 20.869], [0.146, 5.0, 19.423], [10.231, 9.064, 22.686], [8.48, 9.386, 24.502], [4.981, 6.577, 24.452], [3.233, 5.284, 24.078], [10.228, 1.287, 22.491], [3.234, 0.033, 24.078], [1.478, 6.578, 24.445], [10.211, 2.465, 18.833], [1.477, 1.33, 24.448], [8.514, 3.736, 19.277], [10.019, 6.623, 20.411], [2.202, 2.538, 12.667], [6.732, 0.035, 24.078], [3.234, 3.814, 22.687], [8.48, 2.698, 22.976], [6.743, 4.998, 18.784], [6.728, 3.815, 22.688], [3.233, 1.287, 22.496], [4.982, 9.385, 24.505], [1.537, 3.533, 18.959], [6.726, 6.538, 22.496], [2.041, 9.999, 16.452], [6.729, 9.066, 22.686], [1.488, 2.422, 20.803], [10.231, 6.536, 22.491], [8.48, 7.95, 22.975], [6.73, 5.283, 24.08], [10.332, 0.999, 20.269], [8.546, 2.426, 20.863], [7.433, 5.991, 17.14], [4.973, 10.414, 20.548], [5.097, 9.016, 18.965], [1.484, 4.136, 24.501], [3.233, 6.537, 22.494], [4.985, 1.328, 24.454], [6.563, 4.779, 15.839], [8.483, 6.575, 24.446], [5.029, 3.558, 15.892], [6.772, 6.456, 20.347], [10.232, 3.812, 22.686], [4.981, 7.947, 22.977], [1.483, 2.698, 22.974], [10.232, 5.284, 24.075], [1.48, 4.77, 17.261], [6.778, 1.04, 20.298], [3.736, 3.862, 14.429], [4.98, 2.697, 22.978], [6.73, 1.289, 22.494], [4.657, 0.202, 12.979], [2.891, 4.788, 19.732], [3.931, 0.082, 16.502], [8.432, 5.21, 20.657], [7.241, 9.825, 15.124], [4.957, 1.638, 16.384], [3.59, 7.532, 18.661], [4.929, 2.454, 20.855], [1.601, 9.393, 18.276], [2.583, 5.201, 12.436], [8.966, 4.688, 17.379], [9.173, 6.932, 18.469], [3.047, 6.522, 16.721], [8.5, 9.266, 18.241], [4.959, 9.19, 16.663], [0.03, 5.906, 17.467], [7.858, 7.468, 15.716], [8.821, 4.687, 12.83], [9.849, 9.023, 15.335], [0.841, 10.404, 14.607]]}, "structure_after_r2SCAN": {"cell_angstrom": [10.5, 10.5, 30.0], "elements": "O Si O Si O O O Si O O Si Si O O Si Si O Si O Si O O O O O O Si O O Si Si O Si O O O O O O O O O Si O Si Si Si Si O O O O O O O O Si Si O O O O Si Si O O Si O O O O Si O O Hf O Hf O O O O O O O Hf Hf O Hf O O O O O O O O O O O Hf O Hf O O O Hf Hf O Hf O Hf O O O O Hf O O O O O Hf Hf Hf O Hf O Hf O O O O O Hf Hf O Hf Hf Hf O Hf O Hf O Ti O Ti O Pb O O O Ti O O O Pb Pb O Ti O O O Pb", "tags": "10011010111001110001011000111001110010000001100101111000100010110011111012112111111111122212211122222221211122212221212122211111222121122221112211111111111111111111", "positions_angstrom": [[5.818, 1.688, 12.761], [8.084, 5.656, 6.919], [2.458, 1.23, 8.115], [2.404, 1.68, 11.269], [1.864, 7.228, 11.05], [4.621, 7.228, 5.824], [2.534, 2.877, 10.168], [8.967, 0.831, 7.503], [4.202, 7.28, 12.524], [6.016, 8.195, 10.827], [3.293, 3.802, 12.876], [7.81, 8.662, 7.12], [7.625, 8.585, 8.753], [8.468, 6.567, 10.968], [3.182, 6.438, 11.572], [6.704, 9.312, 9.892], [8.011, 5.58, 8.547], [2.859, 3.557, 6.086], [8.404, 7.239, 6.592], [8.365, 6.259, 12.554], [5.014, 1.647, 7.561], [9.398, 7.219, 13.328], [8.969, 1.996, 11.736], [6.356, 9.006, 6.488], [0.539, 3.223, 8.283], [4.599, 8.04, 8.287], [5.772, 2.749, 11.492], [9.372, 4.21, 10.328], [10.632, 6.285, 15.492], [5.016, 5.669, 6.238], [3.93, 6.607, 8.713], [7.39, 10.425, 10.878], [1.242, 7.39, 9.544], [4.067, 6.108, 10.248], [9.648, 1.973, 6.554], [4.716, 5.544, 7.816], [1.197, 0.829, 10.682], [10.43, 6.488, 9.271], [6.643, 5.344, 6.154], [5.637, 10.237, 9.077], [2.336, 6.854, 8.471], [2.965, 3.714, 7.697], [6.07, 1.26, 8.708], [7.02, 3.738, 11.502], [5.741, 7.802, 12.374], [10.417, 3.417, 6.765], [4.815, 8.59, 6.758], [8.62, 0.364, 11.885], [9.85, 0.458, 8.798], [9.789, 9.91, 11.244], [8.428, 0.069, 13.418], [3.612, 0.614, 11.532], [0.492, 9.977, 18.26], [3.967, 4.629, 5.491], [7.546, 1.38, 8.061], [0.984, 8.976, 9.363], [9.676, 7.453, 14.91], [3.644, 0.997, 6.973], [3.87, 9.921, 6.543], [9.304, 4.615, 6.534], [4.473, 3.636, 11.779], [1.226, 3.705, 5.782], [9.088, 5.712, 9.749], [8.619, 3.578, 11.628], [8.76, 9.914, 6.715], [3.258, 1.998, 5.726], [0.213, 10.266, 9.97], [5.766, 9.199, 13.234], [5.769, 2.154, 10.004], [6.82, 6.718, 12.923], [3.868, 10.042, 18.326], [2.073, 2.758, 8.65], [1.43, 7.297, 17.722], [3.656, 8.798, 22.453], [5.354, 3.552, 19.074], [6.868, 7.225, 18.282], [1.904, 7.684, 22.738], [1.854, 7.125, 20.563], [4.755, 4.232, 17.184], [2.046, 10.057, 20.086], [7.171, 2.343, 18.768], [8.977, 10.246, 20.039], [6.916, 10.115, 18.384], [5.5, 5.049, 20.381], [3.7, 0.784, 20.127], [3.74, 6.305, 20.191], [3.68, 2.133, 18.547], [10.655, -0.229, 23.841], [8.903, 3.869, 24.267], [5.402, 3.868, 24.275], [5.482, 7.547, 20.561], [8.906, 1.063, 24.216], [1.907, 9.123, 24.265], [3.691, 0.227, 14.409], [8.828, 7.511, 20.608], [0.526, 4.689, 19.185], [10.654, 8.798, 22.452], [8.903, 9.12, 24.267], [5.404, 6.311, 24.218], [3.656, 5.018, 23.843], [10.651, 1.021, 22.257], [3.656, -0.232, 23.844], [1.901, 6.312, 24.21], [10.638, 2.169, 18.572], [1.9, 1.064, 24.214], [8.957, 3.48, 19.044], [10.439, 6.331, 20.173], [2.249, 2.537, 12.663], [7.155, -0.231, 23.844], [3.657, 3.549, 22.452], [8.903, 2.433, 22.741], [7.185, 4.727, 18.56], [7.15, 3.55, 22.454], [3.656, 1.022, 22.261], [5.405, 9.119, 24.271], [1.953, 3.263, 18.716], [7.149, 6.272, 22.262], [2.385, 9.738, 16.442], [7.152, 8.8, 22.451], [1.917, 2.169, 20.554], [10.654, 6.271, 22.257], [8.903, 7.684, 22.741], [7.153, 5.018, 23.845], [10.731, 0.733, 20.057], [8.99, 2.178, 20.618], [7.81, 5.718, 16.903], [5.402, 10.155, 20.365], [5.499, 8.762, 18.789], [1.907, 3.87, 24.267], [3.656, 6.272, 22.26], [5.408, 1.062, 24.22], [6.937, 4.53, 15.562], [8.906, 6.31, 24.211], [5.383, 3.346, 15.607], [7.2, 6.186, 20.115], [10.655, 3.547, 22.452], [5.404, 7.682, 22.742], [1.906, 2.433, 22.74], [10.655, 5.018, 23.84], [1.846, 4.481, 16.993], [7.193, 0.78, 20.072], [3.911, 3.809, 14.356], [5.403, 2.431, 22.744], [7.153, 1.024, 22.26], [4.683, 0.237, 12.969], [3.292, 4.555, 19.456], [4.23, -0.069, 16.412], [8.849, 4.936, 20.448], [7.4, 9.77, 15.21], [5.384, 1.405, 16.083], [3.916, 7.367, 18.466], [5.332, 2.204, 20.61], [2.013, 9.063, 18.227], [2.615, 5.21, 12.46], [9.363, 4.388, 17.083], [9.495, 6.562, 18.244], [3.379, 6.284, 16.519], [8.918, 8.914, 18.089], [5.23, 9.02, 16.395], [0.379, 5.603, 17.196], [8.204, 7.329, 15.644], [8.845, 4.704, 12.819], [10.206, 8.934, 15.213], [1.024, 10.617, 14.926]]}, "run_times": ["melt and quench of 2 cells with the learned potential PET-MAD, 64 runs (164 atoms): 3,334 to 6,077 s each on 4 vCPUs (AMD EPYC).", "r²SCAN relaxation, 127 runs (164 atoms): 115 to 1,108 s each on 16 vCPUs (AMD EPYC, Intel Xeon).", "HSE06 single point, 4 runs (164 atoms): 477 to 693 s each on 16 vCPUs (AMD EPYC)."]}